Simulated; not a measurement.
{"formula": "Pt9In2Bi", "space_group": "P4/mmm", "property": "electric field gradients and quadrupole couplings", "method": {"name": "r²SCAN", "program": "dft", "known_error": "These runs use's own PAW data, which differ from the ground state's."}, "notes": ["Spin–orbit coupling is left out, which can move the gradients at and beside Pt, In and Bi. In our tests it moved some heavy elements' by next to nothing, and Bi's in Bi₂Se₃ by over half."], "values": {"sites": {"Pt1": {"Vzz_1e21_V_per_m2": -24.1, "asymmetry": 0.0}, "Pt2": {"Vzz_1e21_V_per_m2": -10.7, "asymmetry": 0.14}, "Pt3": {"Vzz_1e21_V_per_m2": -8.66, "asymmetry": 0.0}, "Pt4": {"Vzz_1e21_V_per_m2": -14.5, "asymmetry": 0.02}, "In": {"Vzz_1e21_V_per_m2": -0.45, "asymmetry": 0.0, "isotope": "115In", "quadrupole_coupling_size_MHz": 8.49, "highest_NQR_line_MHz": 1.42}, "Bi": {"Vzz_1e21_V_per_m2": 6.77, "asymmetry": 0.0, "Vzz_axis": "along c", "isotope": "209Bi", "quadrupole_coupling_size_MHz": 69.1, "highest_NQR_line_MHz": 11.5}}}, "structure": {"cell": {"a": 4.048, "c": 12.173}, "sites": [["Pt", "1a", 0, 0, 0], ["Pt", "2e", 0, 0.5, 0.5], ["Pt", "2g", 0, 0, 0.3361], ["Pt", "4i", 0, 0.5, 0.1746], ["In", "2h", 0.5, 0.5, 0.3395], ["Bi", "1c", 0.5, 0.5, 0]], "relaxed_in": "r²SCAN", "starting_structure": "a calculated one from the Alexandria database"}, "ground_state": {"method": "r²SCAN", "program": "dft", "energy_above_hull_meV_per_atom": 20, "magnetic_order": "none"}, "notes_on_the_results": {"notes": ["The gradients are for atoms at rest. Vzz is the tensor's principal value of largest size. A coupling is the size of eQVzz/h, for the isotope's tabulated quadrupole moment Q (Stone, IAEA, INDC(NDS)-0833, 2021, and for Bi arXiv:2503.19488). A site's number counts its element's sites in the structure's order.", "By Löwdin's projections in the DFT code, Bi's p orbital along the axis of Vzz holds 0.95 electrons, and the two across it 0.98 each on average. These counts move charge from anions to cations, so they compare only between sites with like neighbours, and to about 0.03 electron. In our tests an imbalance of under 0.2 electron followed the gradient poorly.", "The gradient at Pt1, Pt2, Pt3 and Pt4 is what is left of large parts that cancel.", "At Pt1, Pt2, Pt3, Pt4 and In, a coarser mesh of k-points may change the gradient by up to a quarter, or by 0.04 × 10²¹ V/m² where it is small.", "We haven't compared a gradient at Pt1, Pt2, Pt3 and Pt4 with measurement, so the known error doesn't cover it."]}, "run_times": {"this_property": ["r²SCAN single point with electric field gradients (12 atoms, 968 k-points): 63 s on 4 vCPUs (Intel Xeon).", "r²SCAN single point with electric field gradients on a coarser k-mesh as a check (12 atoms, 432 k-points): 45 s on 4 vCPUs (Intel Xeon).", "r²SCAN single point (12 atoms, 432 k-points): 26 s on 4 vCPUs (AMD EPYC).", "Together these used 8.9 vCPU-minutes."]}}